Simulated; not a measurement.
{"formula": "CaCl2", "space_group": "Pnnm", "property": "a structure, formation energy and energy above competing phases from up to four learned potentials", "method": {"name": "a look by learned potentials, starting from the crystal as relaxed in r²SCAN+rVV10", "program": "UPET 0.3.1; MACE 0.3.16; ASE 3.30", "run_in": "the learned potential PET-MAD", "as_run": ["Learned potentials relaxed the crystal again, with its symmetry kept, so the structure and all values here come from their relaxations and not from DFT's. They give no moments and no gap. This is PET-MAD's structure."], "in_general": "Up to four learned potentials, and not DFT, relax the crystal, its elements and its likeliest competing phases: PET-MAD 1.6 and PET-OMATPES, which learned r²SCAN, and PET-OMat and MACE-MPA-0, which learned PBE. The first that suits it gives the values. None has dispersion or tells magnetic orders apart. For nine in ten dense, nonmagnetic crystals, volume was within 1% of r²SCAN's, and energy above competing phases within 25 meV per atom. ASE relaxes each structure, and our own scripts compare their energies. A gas is taken as a solid, with a fixed correction to r²SCAN's gas in the potentials that learned that functional."}, "notes": ["potential | learned from | space group | volume (Å³ per atom) | formation energy (eV per atom) | height above the lowest mixture (meV per atom) | height above the formula's lowest other listed structure (meV per atom)", "Fixed settings of the potentials' relaxations of a crystal and its competing phases, unless a run says otherwise: BFGS moves the atoms and the cell together, in steps of up to 0.15 Å, until the forces are under 0.003 eV/Å or ten energies in a row lie within 0.04 meV per atom. It stops after 300 steps, or fewer in a cell of over 20 atoms, and has then settled only if its energy moved by under 2 meV per atom in the last fifth of those steps."], "values": {"volume_in_a_learned_potential_at_its_own_relaxed_structure_in_Å³_per_atom": 28.12, "formation_energy_in_a_learned_potential_at_its_own_relaxed_structures_in_eV_per_atom": -2.738, "energy_above_competing_phases_in_a_learned_potential_at_its_own_relaxed_structures_in_meV_per_atom": -228}, "structure": {"cell": {"a": 6.16, "b": 6.463, "c": 4.124}, "sites": [["Ca", "2a", 0, 0, 0], ["Cl", "4g", 0.2628, 0.3402, 0]], "relaxed_in": "r²SCAN+rVV10", "starting_structure": "a measured one from the Crystallography Open Database"}, "notes_on_the_results": {"notes": ["Learned potentials relaxed the crystal again, with its symmetry kept, so the structure and all values here come from their relaxations and not from DFT's. They give no moments and no gap. This is PET-MAD's structure.", "Relaxed CaCl₂: space group Pnnm, 6 atoms in the primitive cell, 28.12 Å³ per atom, 2.18 g/cm³", "{\"group\": \"Pnnm\", \"cell\": {\"a\": 6.299, \"b\": 6.419, \"c\": 4.173}, \"sites\": [[\"Ca\", \"2a\", 0, 0, 0], [\"Cl\", \"4g\", 0.2693, 0.3374, 0]]}", "Neighbours: Ca has 6 Cl at 2.75 Å [CaCl₆ octahedron, angles 81 to 99°]. Cl has 3 Ca at 2.75 Å.", "PET-MAD | r²SCAN | Pnnm | 28.12 | −2.738 | −228 | 2", "PET-OMATPES | r²SCAN | Pnnm | 28.16 | −2.726 | −231 | 1", "PET-OMat | PBE | Pnnm | 29.13 | −2.396 | −226 | 0", "MACE-MPA-0 | PBE | P4_2/mnm | 29.25 | −2.398 | −213 | 0", "Each potential's energies are on its own scale. It relaxed the elements too, and the listed phases that were likeliest to compete: one compound of another formula and 3 other structures of this formula. In PET-MAD the energy above these competing phases is −228 meV per atom, which is the height above the mixture. The crystal lies within 5 meV per atom of the lowest other listed structure in that potential, which counts as a tie.", "In each potential, the lowest mixture is 97% Ca₆Cl₁₃ (structure by analogy, space group C2/c) and 3% elemental Ca (space group Fm-3m), by atoms. In PET-MAD and PET-OMATPES, the formula's lowest other listed structure is CaCl₂ (from the Materials Project, space group Pbcn). In PET-OMat and MACE-MPA-0, it is CaCl₂ (from the Materials Project, space group P4_2/mnm).", "Relaxing the crystal took 14 steps in PET-MAD, 18 steps in PET-OMATPES (from PET-MAD's result), 29 steps in PET-OMat and 26 steps in MACE-MPA-0."]}, "run_times": {"this_calculation": ["The learned potentials MACE-MPA-0, PET-MAD, PET-OMat and PET-OMATPES, relaxation in each, 9 runs: from 25 s (6 atoms) to 1.7 min (38 atoms) on 4 vCPUs, summing to 6.0 min."]}}